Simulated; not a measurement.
{"formula": "GaP", "space_group": "F-43m", "property": "the optical frequencies, with the atoms that move in each", "method": {"name": "lattice dynamics at Γ, starting from the crystal as relaxed in PBEsol", "program": "our DFT code", "run_in": "PBEsol", "as_run": ["Our DFT code calculated the vibrations at Γ by perturbation theory in PBEsol, for the relaxed crystal."], "in_general": "The harmonic frequencies at the zone centre of the primitive cell are calculated in the ground state's own method and magnetic order, for a metal or an insulator. They leave out the longitudinal shift, anharmonicity and the rest of the zone, so they can't show that a crystal is stable. Against 15 or more crystals' measurements, r²SCAN's and HSE06's highest frequency was typically 2 or 3% off, more if soft. Our DFT code gives the force constants, or VASP the forces on displaced atoms, from which our own scripts take them. The scripts impose the crystal's symmetry and the acoustic sum rule, and find the modes."}, "notes": ["Our DFT code calculated the vibrations at Γ by perturbation theory in PBEsol, for the relaxed crystal."], "structure": {"cell": {"a": 5.439}, "sites": [["Ga", "4a", 0, 0, 0], ["P", "4c", 0.25, 0.25, 0.25]], "relaxed_in": "PBEsol", "starting_structure": "a measured one from the Crystallography Open Database"}, "values": {"lowest_optical_vibration_at_Γ_in_cm⁻¹": 357, "highest_vibration_at_Γ_without_the_longitudinal_shift_in_cm⁻¹": 357}, "notes_on_the_results": {"notes": ["Optical vibrations at Γ in cm⁻¹: 357 (×3). Its kinetic energy is 69% P and 31% Ga. In a polar crystal these are the transverse frequencies.", "Each element's frequency in cm⁻¹, if one of its atoms moved in every primitive cell, all in step, with the other atoms held, as a root mean square over sites and directions: Ga 198 and P 297. That leaves out the forces between an atom and its own copies, the nearest 3.8 Å away, so an atom that moved alone could be far faster. The root mean square of all the frequencies at Γ, with the three acoustic ones as zero, is 252 cm⁻¹."]}, "run_times": {"this_calculation": ["Our DFT code, PBEsol DFPT Γ-point phonons with their ground state (2 atoms, 7×7×7 k-mesh): 2 s on 4 vCPUs (Intel Xeon)."]}}